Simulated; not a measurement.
{"step": "CHC(O)CHCO* → OCCHCO* + CH*", "face": "Co(0001)", "about": "Part of a network of reactions for the thermal atomic layer deposition of Co on itself. The slab was cut from the crystal at rev-vdW-DF2's lattice (a = 2.478, c = 4.003 Å), and is 6.0 Å thick, with its lowest 50% of atoms held. It's a magnet in rev-vdW-DF2, with up to 1.7 μB on an atom, and the learned potentials that proposed its structures take no spin. In rev-vdW-DF2's tests of this slab with Cl, CO and an adatom, a finer k-mesh than the energies' moved an energy of adsorption by up to 0.02 eV (1.2%), a wider cell (where the site was the same) by 0.01 eV (0.7%), and more held layers by 0.02 eV (0.9%), where the percentages are of those energies' mean size. r²SCAN+rVV10 makes the clean slab a stronger magnet than rev-vdW-DF2 does (1.80 μB an atom against 1.67), and can stand apart on it: counted from CH₄ and H₂, it puts a C atom 0.67 eV higher, against at most 0.13 on the pure metals without spin.", "method": "Plane-wave PAW DFT in our DFT code. rev-vdW-DF2 made the structures and vibrations, from starts that learned potentials proposed, and r²SCAN+rVV10, optB88-vdW and RPBE are single points on those structures. optB88-vdW is close kin to rev-vdW-DF2, so their agreement shows little, and RPBE has no dispersion, so it binds large fragments too weakly. A star marks what is adsorbed. Each fragment is alone in its cell on a clean face, where a film that grows is crowded and rough. Energies are electronic, with no zero-point energy unless they say so. The slab is Co64, with its lowest 32 atoms held, in a cell of 0.85 nm² by 22.5 Å, with a dipole correction. Its k-mesh is 2×2 shifted for structures and 3×3 shifted for energies, which are extrapolated from a Gaussian smearing of 0.2 eV. Each energy had a search for lower electronic states. rev-vdW-DF2's also tested for a magnet, and the other methods have spin only where it found one. Wavenumbers are with the slab held still, so by the reduced mass the stretch of a bond to one of its atoms is too low, by up to about half where that atom is much the lighter. Reactants and products are each at their lowest found, and apart, from runs that aren't among those timed here. Atoms count as bonded within 1.22 times the sum of their covalent radii plus 0.1 Å, and hollows of different stacking aren't told apart.", "search": "The learned potential PET-MAD began 18 scans and 40 guesses with the bonds half made, and refined the lowest, which it also tried at 24 other places. Another learned potential climbed from 32 copies of the lowest tops. DFT tried 4 of the lowest paths, and a lower one may exist. Moves between sites and conformers are taken to be faster than the step. One calculator jumped between all these structures, which is the likely cause of any warning on its trajectory's energy.", "known_errors": ["Against 15 barriers of small molecules on Ru, Rh, Ir and NiAl, derived from measurements (three are those of functionals that match molecular beams, one of them RPBE), the mean absolute error was 0.41 eV (46% of the mean size) in rev-vdW-DF2, 0.50 (55%) in r²SCAN+rVV10, 0.35 (39%) in optB88-vdW and 0.16 (18%) in RPBE. On average rev-vdW-DF2 put the 7 from the gas 0.56 eV (77%) too low, the 5 splittings on the surface 0.29 eV (31%) too low and the 3 recombinations 0.28 eV (22%) too high. In rev-vdW-DF2, 29 differences between them of over 0.2 eV (0.87 on average) were 58% off, and 86% had the right sign. So rev-vdW-DF2 missed our pass mark (0.2 eV and 25%, with differences under 50% off and 85% right in sign). RPBE met it. Trends between faces are barely tested. No measured case had a halogen, a precursor or a large ligand, or was on Mo or a silicide.", "A random 162 steps were searched again on PET-MAD alone, about three times as hard and from another seed. In rev-vdW-DF2 its top was over 0.1 eV lower (about 14% of a typical barrier) in 24, and that much higher in 11. Only 10 of the lower ones were converged saddles that lead to the products, and those were at most 0.5 eV lower.", "As a test of the program alone, VASP made r²SCAN+rVV10 single points on the same structures for 1099 steps of smaller fragments without spin. Its barriers differed from our DFT code's by a mean 0.004 eV (0.6% of their mean size), and by at most 0.03."], "outcome": "The top is a saddle that was converged on DFT's forces, with a negative curvature along its mode. DFT relaxations from its two sides gave the structures before and after it. Those could stop at 0.05 eV/Å, so either may be a shelf and no true minimum.", "top_above_the_reactants_eV": {"rev-vdW-DF2": 0.33, "r²SCAN+rVV10": 0.34, "optB88-vdW": 0.37, "RPBE": 0.26, "range": "0.11 eV, 34% of their mean size (0.04 eV without RPBE)"}, "reaction_energy_eV": {"rev-vdW-DF2": -0.31, "r²SCAN+rVV10": -0.05, "optB88-vdW": -0.33, "RPBE": -0.4, "range": "0.35 eV, 128% of their mean size (0.28 eV without RPBE)", "signs": "agree"}, "rates": {"about": "By transition-state theory, at kT/h over the highest in free energy of the top and the two sides, with no tunnelling, diffusion or count of equivalent paths. Where two fragments meet, a constant is per site, and is to be multiplied by both coverages. The adsorbate's atoms vibrate harmonically on a rigid slab, with imaginary modes and those under 50 cm⁻¹ raised to that, which understates the entropy of what is loosely bound.", "°C": [200, 300, 400], "forward": {"rev-vdW-DF2_zero_point_change_to_the_top_eV": -0.04, "rev-vdW-DF2_prefactor_over_the_top_at_300_°C_per_s": "1.0e+13", "log10_rate_constant_per_s": {"rev-vdW-DF2": [9.9, 10.5, 10.9], "r²SCAN+rVV10": [9.7, 10.4, 10.8], "optB88-vdW": [9.4, 10.1, 10.5], "RPBE": [10.6, 11.0, 11.4], "range": [1.2, 0.9, 0.9], "range_without_RPBE": [0.5, 0.4, 0.4]}}, "backward": {"rev-vdW-DF2_zero_point_change_to_the_top_eV": 0.01, "rev-vdW-DF2_prefactor_over_the_top_at_300_°C_per_s": "3.4e+12", "log10_rate_constant_per_s": {"rev-vdW-DF2": [5.7, 6.9, 7.7], "r²SCAN+rVV10": [8.4, 9.1, 9.6], "optB88-vdW": [5.0, 6.3, 7.3], "RPBE": [5.4, 6.7, 7.5], "range": [3.4, 2.8, 2.3], "range_without_RPBE": [3.4, 2.8, 2.3]}}}, "in_rev-vdW-DF2": {"apart": {"CHC(O)CHCO*": "C to 3 Co; C to 1 Co (×2); O to 2 Co; C to 2 Co; O to 1 Co", "CH*": "C to 3 Co", "OCCHCO*": "O to 1 Co (×2); C to 3 Co (×2); C to 1 Co"}, "along_the_path": {"before": {"eV_against_the_top_on_the_structures_mesh": -0.14, "parting_C1–C3_Å": 1.52, "bonded": "C to 3 Co (×2); C to 1 Co (×2); O to 1 Co (×2)"}, "top": {"eV_against_the_top_on_the_structures_mesh": 0.0, "parting_C1–C3_Å": 1.8, "bonded": "C to 3 Co (×2); C to 2 Co; O to 1 Co (×2); C to 1 Co"}, "after": {"eV_against_the_top_on_the_structures_mesh": -0.59, "parting_C1–C3_Å": 2.55, "bonded": "C to 3 Co (×3); O to 1 Co (×2); C to 1 Co"}}, "at_the_top": {"bonds_to_the_slab_Å": {"C1–Co(s)": [1.89, 1.95, 1.95], "C3–Co(s)": [1.94, 2.36], "O4–Co(s)": [2.14], "C5–Co(s)": [2.1], "C7–Co(s)": [1.95, 2.16, 2.18], "O8–Co(s)": [1.98]}, "own_bonds_Å": {"C1–H2": 1.1, "C1–C3": 1.8, "C3–O4": 1.32, "C3–C5": 1.44, "C5–H6": 1.09, "C5–C7": 1.44, "C7–O8": 1.29}, "bader_charge_e": -1.53, "bader_charges_e": {"C1": -0.5, "H2": 0.09, "C3": 0.52, "O4": -1.06, "C5": -0.1, "H6": 0.08, "C7": 0.48, "O8": -1.04}, "work_function_eV": {"clean": 5.21, "with_it": 5.03}, "d_band_centre_of_the_bonded_atoms_when_clean_eV": -1.39, "moment_of_the_cell_μB": {"clean": 106.89, "with_it": 104.29}, "largest_move_of_a_slab_atom_Å": 0.22, "wavenumbers_cm-1": "321i 101 168 223 255 296 311 380 430 449 507 509 578 591 678 786 882 1026 1068 1165 1325 1373 2986 3066", "structure_Å": "C1 0.00 0.00 1.31; H2 0.36 -0.15 2.34; C3 -1.77 -0.03 1.59; O4 -2.54 -1.08 1.83; C5 -2.02 1.29 2.08; H6 -2.76 1.50 2.86; C7 -1.08 2.27 1.60; O8 -0.99 3.48 2.02; Co(s) -1.08 -0.54 -0.15; Co(s) 0.14 1.62 0.22; Co(s) 1.37 -0.55 0.04; Co(s) -2.42 1.62 0.04; Co(s) -3.62 -0.56 0.06; Co(s) -1.10 3.81 0.07"}}, "run_times": ["a search for a fragment's poses with the learned potential PET-MAD (72 atoms): 942 s on 16 vCPUs (Intel Xeon).", "a search for a step's saddles with the learned potential PET-MAD (72 atoms): 1,289 s on 16 vCPUs (AMD EPYC).", "rev-vdW-DF2 search for a saddle and its ends in our DFT code, with the learned potential PET-MAD choosing the steps, 2 runs (72 atoms): 703 to 1,721 s each on 16 vCPUs (AMD EPYC, Intel Xeon).", "rev-vdW-DF2 relaxation of a slab in our DFT code (64 atoms): 82 s on 16 vCPUs (Intel Xeon).", "rev-vdW-DF2 single point on a slab in our DFT code, with a search for lower electronic states, 3 runs (64 to 72 atoms): 138 to 514 s each on 16 vCPUs (Intel Xeon).", "r²SCAN+rVV10 single point on a slab in our DFT code, with a search for lower electronic states, 2 runs (64 to 72 atoms): 241 to 715 s each on 16 vCPUs (AMD EPYC, Intel Xeon).", "optB88-vdW single point on a slab in our DFT code, with a search for lower electronic states, 2 runs (64 to 72 atoms): 277 to 358 s each on 16 vCPUs (Intel Xeon).", "RPBE single point on a slab in our DFT code, with a search for lower electronic states, 2 runs (64 to 72 atoms): 124 to 128 s each on 16 vCPUs (AMD EPYC, Intel Xeon).", "searches for saddles and their ends with a learned potential, and not DFT (72 atoms): 22 s on one shared H100.", "rev-vdW-DF2 force constants of an adsorbate by finite differences in our DFT code, 2 runs (72 atoms): 525 to 742 s each on 16 vCPUs (AMD EPYC)."]}